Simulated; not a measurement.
{"formula": "YMgAlSe4", "space_group": "Imma", "property": "point defect", "of": {"defect": "Si on Al's site"}, "method": {"name": "r²SCAN+rVV10 supercell at one k-point, searched from several starting structures in PBEsol, corrected for its size, and set against HSE06's band edges", "program": "VASP 6.6.1, with our DFT code for the band edges and the permittivity, and pydefect 0.10.1 for the correction"}, "notes": ["Charges from +1 to −1 were calculated, in a supercell of 56 atoms whose images lie 11.1 Å apart. There, at one mean-value k-point, away from Γ, VASP relaxed eleven defect structures with PBEsol, and then, with r²SCAN+rVV10, the best at each charge that the defect held. A relaxation stops, often at its first step in the second functional, once it is predicted to gain under 4 meV more in the first or 8 meV in the second, and that gain is counted. One that runs out of steps may have up to 50 meV left. The size correction (after Kumagai and Oba) uses a static permittivity of 11.8 to 13.5 by axis.", "Only the nearest neighbours are listed, so longer bonds may be left out."], "caution": "Some of these results are doubtful; see the notes after them.", "values": {"host_band_gap_eV": 1.4, "stable_charges": [1, 0], "transition_levels": [{"charges": "+1/0", "above_valence_band_eV": 1.37, "below_conduction_band_eV": 0.02, "kind": "shallow donor"}], "formation_energy_with_fermi_level_at_valence_band_top_eV": {"+1": -0.39, "0": 0.99, "-1": 2.69}, "formation_energy_with_fermi_level_in_mid_gap_eV": 0.31, "growth_for_these_energies": {"favours_the_defect": "most", "chemical_potentials_from_elements_at_0_K_eV": {"Si": 0.0, "Al": -1.28}, "in_equilibrium_with": ["the phases into which the crystal would decompose, in its place", "elemental Si", "solid MgSe from the Materials Project", "solid MgAl₂Se₄ (structure by analogy)", "solid Mg₂SiSe₄ from the Materials Project"]}}, "structure": {"cell": {"a": 7.867, "b": 7.874, "c": 11.121}, "sites": [["Y", "4c", 0.25, 0.25, 0.25], ["Mg", "4a", 0, 0, 0], ["Al", "4e", 0, 0.25, 0.619], ["Se", "8h", 0, 0.0065, 0.7524], ["Se", "8i", 0.2408, 0.25, 0.9963]], "relaxed_in": "r²SCAN+rVV10", "starting_structure": "a calculated one from the Alexandria database"}, "ground_state": {"method": "r²SCAN+rVV10", "program": "our DFT code", "energy_above_hull_meV_per_atom": 58, "magnetic_order": "none"}, "notes_on_the_results": {"notes": ["Aligned by the mean electrostatic potential, HSE06's valence-band top lies 0.32 eV below r²SCAN+rVV10's, and its conduction-band bottom 0.05 eV above r²SCAN+rVV10's, whose gap is 1.03 eV with the supercell's settings. Unless it is said below, a deep level stays put while those edges move, so its depth changes by that edge's shift.", "The level (+1/0) is shallow: no deeper state of its electron was found by a search that began in PBEsol, and a hydrogen-like model with a calculated band mass of 0.26 free-electron masses binds it by roughly 0.023 eV. No negative state was found to be stable in the gap (though the crossing (+1/−1) lies only 0.14 eV inside the conduction band).", "At a charge of +1, it has 4 Se at 2.30 to 2.33 Å, where Al had 4 Se at 2.42 Å.", "At a charge of −1 it or the atoms near it can rearrange, but the best such structure that was found misses being stable by 0.30 eV where it comes nearest: it has 3 Se at 2.40 Å and 1 Al at 2.61 Å, where Al had 4 Se at 2.42 Å (of which 1 Se is now 4.32 Å away), and lies 1.8 Å off the site.", "These energies put the crystal 58 meV per atom above its competing phases of other formulas, so it is taken as level with them, which narrows the chemical potentials' range or fixes them.", "At a charge of −1 the extra electrons spread widely from each of the search's usual starting structures that settled in PBEsol, whose conduction band lies too low. So four distorted starting structures were relaxed again at a k-point where that band lies 0.71 eV higher. The lowest structure that kept those electrons localised was relaxed in r²SCAN+rVV10 at the usual k-point, and kept them there too.", "With the Fermi level less than 0.39 eV above the valence-band top its energy is below zero, so it would form until it had pushed the Fermi level back. No growth is in equilibrium with so unstable a crystal. Its own atoms' chemical potentials are on average 0.06 eV higher than those that are used, and one element's may be many times that, which would shift the formation energies, but not the levels.", "The remaining notes are on the crystal's structure and ground state.", "At its size, the gap in r²SCAN+rVV10 is typically 20 to 40% too narrow, by our tests, and can be under half the real one."], "on_the_method": {"known_error": "Twenty donors' levels were 0.15 eV from measured ones on average, but the seven deeper than 0.1 eV were 0.4 off and the worst 1.4; formation energies were 0.5 eV off for Schottky and Frenkel pairs, nearly all in halides, and a like calculation of neutral oxygen vacancies was 0.8 eV off."}}, "run_times": {"this_property": ["Our DFT code, r²SCAN single point, 2 runs (14 atoms): 8 s (3×3×3 k-mesh) and 18 s (5×5×5 k-mesh) on 4 vCPUs (AMD EPYC).", "Our DFT code, r²SCAN single point with band energies (14 atoms, 3×3×3 k-mesh, bands at 47 k-points): 10 s on 16 vCPUs (AMD EPYC).", "Our DFT code, r²SCAN single point with band energies, 2 runs (14 atoms): 11 s (3×3×3 k-mesh, bands at 5 k-points) and 13 s (4×4×4 k-mesh, bands at 4 k-points) on 4 vCPUs.", "Our DFT code, HSE06 single point (14 atoms, 48 k-points): 2.2 min on 16 vCPUs (Intel Xeon).", "Our DFT code, r²SCAN DFPT Γ-point phonons, permittivity and Born charges with their ground state (14 atoms, 72 k-points, further k-points of its own for the field's response): 60 s on 16 vCPUs (AMD EPYC).", "pydefect, finite-size charge corrections, 11 runs: 2 to 3 s each on 4 vCPUs (Intel Xeon), summing to 24 s.", "Its runs, timed or not, include those on the perfect crystal, and any on an element, but not those behind its hull of competing phases."]}}